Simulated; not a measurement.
{"formula": "TiIr3", "space_group": "Pm-3m", "property": "relaxed structure and formation energy", "method": {"name": "r²SCAN", "program": "dft", "known_error": "On alloys and other crystals with few anions or none in our tests, it missed measured formation enthalpies by 0.05 eV per atom and volumes by 1.5% on average."}, "notes": ["A learned potential took the relaxation's first steps, and DFT finished it. No distortion of lower symmetry was looked for, except any that an order of spins or orbitals brings, so the crystal may be unstable against one.", "The values with spin–orbit coupling rest on a further run, with no atom moved. All the others leave it out.", "The hull is built from a list of measured and predicted phases of these elements, in the same method. Most of those were relaxed by a learned potential and then loosely by DFT, which in a few left the potential's cell as it was.", "In our tests the cohesive energies of 22 transition metals missed by 0.4 eV per atom on average, and a compound carries its elements' errors in proportion.", "The states at the Fermi level are averaged over about 0.1 eV.", "The formation energy is relative to ω-Ti (lower in r²SCAN than its usual form) and fcc Ir."], "caution": "Some of these results are doubtful; see the notes after them.", "values": {"formation_energy_eV_per_atom": -0.782, "energy_above_hull_meV_per_atom": 0, "cohesive_energy_eV_per_atom": 7.3, "band_gap_eV": 0.0, "states_at_fermi_level_per_eV_per_atom": 0.67, "unenhanced_sommerfeld_coefficient_mJ_per_K2_per_mol_of_atoms": 1.58, "density_g_per_cm3": 18.16, "volume_Å3_per_atom": 14.28, "magnetic_order": "none", "formation_energy_with_spin_orbit_eV_per_atom": -0.781, "band_gap_with_spin_orbit_eV": 0.0, "states_at_fermi_level_with_spin_orbit_per_eV_per_atom": 0.67, "dimensions_of_bonding": 3, "is_polar": false, "nearest_neighbours_Å": {"Ti–Ir": 2.72}, "neighbours": {"Ti": "12 Ir at 2.72 Å [cuboctahedron]", "Ir": "4 Ti at 2.72 Å and 8 Ir at 2.72 Å [cuboctahedron]"}, "shortest_distances_of_other_pairs_Å": {"Ti–Ti": 3.85}, "lowest_mixture_of_other_formulas": [{"formula": "TiIr2", "space_group": "Cmmm", "share_of_atoms": 0.6, "formation_energy_eV_per_atom": -0.853, "structure_is_by_analogy": true}, {"formula": "TiIr7", "space_group": "Fm-3m", "share_of_atoms": 0.4, "formation_energy_eV_per_atom": -0.409, "structure_is_from": "Alexandria"}], "energy_above_that_mixture_meV_per_atom": -106}, "measured": ["Measured at an unlisted temperature: a = 3.845 Å (Poroshkovaya Metallurgiya 6, 68, 1966; COD 1523588). The relaxed volume is 0.5% larger.", "Measured: volume 14.36 Å³/atom (diffraction).", "Measured: volume 14.21 Å³/atom (diffraction)."], "structure": {"cell": {"a": 3.851}, "sites": [["Ti", "1a", 0, 0, 0], ["Ir", "3c", 0, 0.5, 0.5]], "relaxed_in": "r²SCAN", "before_relaxation": {"source": "a measured one from the Crystallography Open Database", "space_group": "Pm-3m", "cell": {"a": 3.845}, "sites": [["Ti", "1a", 0, 0, 0], ["Ir", "3c", 0, 0.5, 0.5]]}}, "notes_on_the_results": {"notes": ["Learned potentials relaxed some other structures of this formula and put them higher, and DFT didn't calculate them, so one may still be lower. The nearest is in space group P6_3/mmc, and is estimated to lie about 45 meV per atom higher.", "The relaxed crystal is itself among the listed phases, one from the Materials Project, and the Materials Project or the COD lists a sample in its space group.", "No lower state came from starting with parallel spins."]}, "run_times": {"relaxation_and_ground_state": ["r²SCAN single point, 4 runs (4 atoms): from 2 s (9×9×9 k-mesh, light settings) to 7 s (256 k-points, spin-polarised) on 4 vCPUs (AMD EPYC), summing to 16 s.", "r²SCAN relaxation, 2 runs (4 atoms, 4 steps): 5 s (686 k-points) and 18 s (3,456 k-points) on 4 vCPUs (AMD EPYC).", "r²SCAN single point with band energies (4 atoms, 686 k-points, bands at 140 k-points): 7 s on 4 vCPUs (Intel Xeon).", "r²SCAN single point with density of states (4 atoms, 2,916 k-points): 7 s on 4 vCPUs (AMD EPYC).", "r²SCAN+SOC single point with density of states (4 atoms, 2,916 k-points): 10 s on 16 vCPUs (AMD EPYC).", "Together these used 6.2 vCPU-minutes."]}}